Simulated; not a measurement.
{"formula": "SiC", "space_group": "P3m1", "property": "point defect", "of": {"defect": "interstitial Si"}, "method": {"name": "r²SCAN supercell at one k-point, searched from several starting structures in PBEsol, corrected for its size, and set against HSE06's band edges", "program": "VASP 6.6.1, with our DFT code for the band edges and the permittivity, and pydefect 0.10.1 for the correction", "known_error": "This sort of defect wasn't checked systematically, but donors' levels deeper than 0.1 eV were 0.4 eV from measured ones on average, and anion vacancies' 0.6 eV; formation energies were 0.5 eV off for Schottky and Frenkel pairs, nearly all in halides, and a like calculation of neutral oxygen vacancies was 0.8 eV off."}, "notes": ["Charges from +4 to 0 were calculated, in a supercell of 120 atoms whose images lie 10.7 Å apart. There, at one mean-value k-point, away from Γ, VASP relaxed 24 defect structures with PBEsol, and then, with r²SCAN, the best at each charge that the defect held. A relaxation stops, often at its first step in the second functional, once it is predicted to gain under 4 meV more in the first or 8 meV in the second, and that gain is counted. One that runs out of steps may have up to 50 meV left. The size correction (after Kumagai and Oba) uses a static permittivity of 9.8 to 10.2 by axis.", "The remaining notes are on the crystal's structure and ground state.", "The gap in r²SCAN is typically 20 to 30% too narrow, by our tests."], "caution": "Some of these results are doubtful; see the notes after them.", "structure": {"cell": {"a": 3.078, "c": 12.593}, "sites": [["Si", "1a", 0, 0, 0], ["Si", "1a", 0, 0, 0.4005], ["Si", "1b", "1/3", "2/3", 0.2001], ["Si", "1b", "1/3", "2/3", 0.6005], ["Si", "1c", "2/3", "1/3", 0.8003], ["C", "1a", 0, 0, 0.15], ["C", "1a", 0, 0, 0.5509], ["C", "1b", "1/3", "2/3", 0.3505], ["C", "1b", "1/3", "2/3", 0.7505], ["C", "1c", "2/3", "1/3", 0.9503]], "relaxed_in": "r²SCAN", "starting_structure": "a calculated one from the Materials Project"}, "values": {"host_band_gap_eV": 2.63, "stable_charges": [4, 2, 1, 0], "further_charges_may_be_stable": true, "transition_levels": [{"charges": "+4/+2", "above_valence_band_eV": 1.05, "below_conduction_band_eV": 1.58}, {"charges": "+2/+1", "above_valence_band_eV": 2.43, "below_conduction_band_eV": 0.2, "kind": "shallow donor"}, {"charges": "+1/0", "above_valence_band_eV": 2.53, "below_conduction_band_eV": 0.1}], "formation_energy_with_fermi_level_at_valence_band_top_eV": {"+4": 2.83, "+3": 4.19, "+2": 4.94, "+1": 7.38, "0": 9.91}, "formation_energy_with_fermi_level_in_mid_gap_eV": 7.58, "growth_for_these_energies": {"favours_the_defect": "most", "chemical_potentials_from_elements_at_0_K_eV": {"Si": 0.0}, "in_equilibrium_with": ["elemental Si"]}, "opposite_growth": {"chemical_potentials_from_elements_at_0_K_eV": {"Si": -0.6}, "in_equilibrium_with": ["elemental C"], "adds_to_formation_energy_eV": 0.6}, "capture_of_a_carrier": {"charge_before": 3, "captures": "hole", "zero_phonon_line_eV": 1.35, "relaxation_energy_eV": 0.16, "mean_phonon_energy_meV": 84, "huang_rhys_factor": 2.0, "classical_barrier_to_nonradiative_capture_eV": 2.14, "emission_peak_if_radiative_eV": 1.19, "emission_width_at_300_K_eV": 0.29}}, "ground_state": {"method": "r²SCAN", "program": "our DFT code", "energy_above_hull_meV_per_atom": 0, "magnetic_order": "none"}, "notes_on_the_results": {"notes": ["Aligned by the mean electrostatic potential, HSE06's valence-band top lies 0.49 eV below r²SCAN's, and its conduction-band bottom 0.02 eV above r²SCAN's, whose gap is 2.12 eV with the supercell's settings. Unless it is said below, a deep level stays put while those edges move, so its depth changes by that edge's shift.", "The level (+4/+2) takes more than one electron at once (negative U), and there the charge +3 lies 0.30 eV higher. The level (+2/+1) is shallow: no deeper state of its electron was found by a search that began in PBEsol, and a hydrogen-like model with a calculated band mass of 0.36 free-electron masses binds it by roughly 0.2 eV.", "At a charge of +2, it has 3 C at 1.86 Å. At a charge of +4, it has 4 C at 1.83 Å. At a charge of 0, it has 3 C at 1.84 to 2.12 Å and 1 Si at 2.11 Å.", "At a charge of +3 the defect can capture a hole from the valence-band top, which frees 1.35 eV. The atoms then move, by 0.4 amu^½ Å in mass-weighted distance, and give 0.16 eV to phonons, so the emission peaks at 1.19 eV. Of that relaxation, 0.07 eV is the correction for the cell's size, mostly for the ions' polarisation beyond it. The motion and its forces are only those within the cell. By the forces that set off that motion, the phonons' mean energy is 84 meV, and so the Huang–Rhys factor is 2.0. That makes the band 0.28 eV wide at half its height in the cold, and 0.29 eV at 300 K. The two states' parabolas cross 2.1 eV up, which is the classical barrier to capture without light. Any error in HSE06's gap passes into these energies. This capture is at the level (+4/+3), 1.35 eV above the valence-band top and 1.28 eV below the conduction-band bottom. That isn't among the levels above, since the state at a charge of +3 misses being stable by 0.30 eV where it comes nearest. In that state, with one unpaired electron and 32% of the atoms' spin on four Si and two C, it has 4 C at 1.83 Å. Stiff modes rule the phonons' mean energy, so the Huang–Rhys factor is a lower bound. In our tests in GaN, this method's emission peaks were 0.15 to 0.9 eV too low.", "No run was made at a negative charge, since the search stops where PBEsol shows no level of the defect's own for more electrons, so such a state isn't ruled out.", "The size correction reaches 3.5 eV, so the energy at a charge of +4 and +3 is less sure. Each charge's spin was chosen at a k-point that splits degenerate levels, and in PBEsol unless another came close there, so a higher one may be the true one. Only its likeliest places were calculated, so a lower one may have been missed. Only the nearest neighbours are listed, so longer bonds may be left out. HSE06 often makes so wide a gap too narrow, by a few tenths of an eV or, in the widest, by over 2 eV, so levels may lie further from one edge or both than is given, and one just inside the true gap may be missed. The edges' error also passes into the formation energies of charged states, and of those with a shallow or localised carrier.", "Another form of this crystal is 1 meV per atom lower, so this one may be unstable to a distortion that this supercell can't hold.", "The remaining notes are on the crystal's structure and ground state.", "Another structure of this formula is level with the crystal within the error of its estimate. The estimate rests on a stored DFT result in VASP's r²SCAN, shifted by a fit to the scale of our DFT code's r²SCAN. Only the shift depends on a structure that a learned potential relaxed."]}, "run_times": {"this_property": ["Our DFT code, r²SCAN single point (10 atoms, 144 k-points): 7 s on 4 vCPUs (AMD EPYC).", "Our DFT code, HSE06 single point with band energies (10 atoms, 144 k-points, bands at 1 k-point): 27 s on 16 vCPUs (AMD EPYC).", "Our DFT code, r²SCAN single point with band energies (10 atoms, 225 k-points, bands at 4 k-points): 5 s on 4 vCPUs (AMD EPYC).", "Our DFT code, r²SCAN DFPT Γ-point phonons, permittivity and Born charges with their ground state (10 atoms, 144 k-points, further k-points of its own for the field's response): 15 s on 16 vCPUs (AMD EPYC).", "pydefect, finite-size charge corrections, 23 runs: 2 to 3 s each on 4 vCPUs (AMD EPYC), summing to 58 s.", "Its runs, timed or not, include those on the perfect crystal, and any on an element, but not those behind its hull of competing phases."]}}